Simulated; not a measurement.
{"formula": "Li5Hg3", "space_group": "Cmmm", "property": "orbital make-up of the electronic states", "method": {"name": "r²SCAN, with Löwdin's projections of the states", "program": "our DFT code", "known_error": "In our tests on 61 crystals, our DFT code and VASP agreed within 0.05 eV on a centre and 1 point on a share nine times in ten, but another choice of orbitals often changes a share by 10 to 60% of itself, and typically moves a centre by 0.1 eV, or by 0.3 for an early metal's d and 0.7 for a metal's p."}, "notes": ["Our DFT code projects the states on free atoms' orbitals, made orthogonal by Löwdin's method, and our own script averages over energy, so counts and shares are approximate.", "A shell's centre is the mean energy of the middle 80% of its filled states, over all its element's atoms, and its marks are the means around their 10% and 90% points. Its count includes its share of the bonds, so a formally empty shell has one too.", "Energies are from the Fermi level, and states are counted down to −17 eV. A shell may have gaps between its marks, so its centre is a mean and needn't be a level. Weight in a distant band can pull a mark far out, and the centre too.", "Densities of states are of both spins, and are converged to about 5%, except beside narrow peaks and in dips. Those at the Fermi level are averaged over about 0.1 eV, so beside a steep edge they take in its tail.", "These states are calculated without spin–orbit coupling, which would split Hg 5d."], "caution": "Some of these results are doubtful; see the notes after them.", "structure": {"cell": {"a": 6.662, "b": 9.17, "c": 4.572}, "sites": [["Li", "2a", 0, 0, 0], ["Li", "4e", 0.25, 0.25, 0], ["Li", "4h", 0.2653, 0, 0.5], ["Hg", "2b", 0.5, 0, 0], ["Hg", "4j", 0, 0.2343, 0.5]], "relaxed_in": "r²SCAN", "starting_structure": "a calculated one from the Alexandria database"}, "values": {"filled_shells": {"Hg 5d": {"electrons_per_atom": 10.0, "centre_eV": -7.59, "lower_mark_eV": -8.0, "upper_mark_eV": -7.2}}, "states_at_the_fermi_level_per_eV_per_atom": 0.34, "mean_states_per_eV_per_atom_in_ranges_from_the_fermi_level": {"−1.5 to 0 eV": 0.34, "−0.3 to 0 eV": 0.35, "0 to 0.3 eV": 0.31, "0 to 1.5 eV": 0.28}, "shares_at_the_fermi_level_percent": {"Hg 5d": 1, "the rest": 99}, "states_at_the_fermi_level_per_eV_per_atom_of_its_element": {"Hg 5d": 0.01}}, "ground_state": {"method": "r²SCAN", "program": "our DFT code", "energy_above_hull_meV_per_atom": 6, "magnetic_order": "none"}, "notes_on_the_results": {"notes": ["Within 1.5 eV of the Fermi level the density of states, per eV and atom and averaged over about 0.1 eV, is highest (0.38) at −1.15 eV. Within 1.5 eV of the Fermi level it is lowest (0.22) at the lower end of that range.", "The rest of the states lies in shells that aren't named, such as most elements' outer s, or in no orbital, as between the atoms. At the Fermi level it is so large that the named shells are a poor description. Most metals' empty p shells aren't projected on, so their neighbours' counts and shares take in part of that weight.", "The remaining notes are on the crystal's structure and ground state.", "The crystal lies 6 meV per atom above another structure of this formula, one built by analogy with a form of LiMg₄Hg₃, in space group R-3m."]}, "run_times": {"this_property": ["Our DFT code, r²SCAN single point with density of states (8 atoms, 392 k-points, 2,016-point k-mesh for the density of states): 7 s on 16 vCPUs (AMD EPYC)."]}}